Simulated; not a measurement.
{"formula": "Rh3Sn2S2", "space_group": "R-3m", "property": "barrier to an atom's migration", "of": {"atom": "S", "mechanism": "vacancy", "path": "the easiest"}, "method": {"name": "r²SCAN in a supercell, on paths from nudged elastic bands in the learned potential PET-OMat", "program": "The DFT code, with UPET 0.3.1 and ASE 3.30 for the paths", "known_error": ""}, "notes": ["The barrier is the least energy, above the lowest form of one isolated vacancy, at which the hops that were found join into an endless path. The energy to make the vacancy, its binding to other defects, and zero-point motion are left out.", "The supercell has 56 atoms and repeats every 11.0 Å, with the crystal's lattice held. The vacancy is neutral, since the crystal is a metal.", "The potential's own figures and the size corrections come from structures that the learned potential PET-OMat relaxed and DFT didn't. The potential was trained on PBE.", "Each energy has its own size correction, for the strain between the defect and its periodic copies, which the potential finds in a cell of 224 atoms.", "The search follows a limited number of forms and hops, and can miss a lower path.", "Fixed settings of the search for hops, unless a run says otherwise: BFGS relaxes the defect's forms to 0.015 eV/Å or for 150 steps, whichever comes first. Each hop is first relaxed halfway along, in up to 5 of the roomiest ways past the atoms in between. Only hops that may bear on a barrier, and a few more, get a band, by one of those ways. Another way gets one only if its middle lies below that band's top, so a lower way can be missed. A band starts with 5 to 9 images between its ends, and has springs of 1 eV/Å² and the improved tangent. FIRE moves it to 0.3 eV/Å or for 25 steps, and then, with its top image climbing and looser limits for the others, to 0.04 eV/Å or for 80 steps. A band that passes a resting place is split there. A top image that hasn't settled is then moved on its own, by BFGS. A hop is given up if its ends relax to other places, if over 0.12 eV/Å is left on its top image, or if an atom jumps over 2.2 Å between images. In a larger cell BFGS relaxes each form and saddle to 0.01 eV/Å or for 110 steps, with a saddle kept from moving along its unstable mode, or along its band if none is found. It counts as lost there if its fastest atom's distance to one of its 4 nearest neighbours changes by over 0.3 Å. Any band still running 120 minutes into the search is stopped, and so is any relaxation at 180 minutes.", "Fixed settings of the denser bands in PET-OMat: up to 12 hops that still have no saddle, and may decide the easiest path or the barrier that was asked for, get such bands from two starts, and keep the lower. Those have 7 to 35 images between their ends, whatever number the run has set, and springs of 5 eV/Å². FIRE moves them whole for up to 250 steps, and only then do their top images climb, by BFGS. They are given up 220 minutes into the search, and in this potential the search's other two limits on time are 180 minutes longer than usual.", "Fixed settings of DFT's correction of a hop: it takes up to 10 quasi-Newton steps, which start from the potential's force constants and move no atom over 0.2 Å. They end once the next is predicted to change the energy by under 0.02 eV, or 0.06 after the last that is allowed, and that change is added. A saddle whose first forces reach 0.15 eV/Å (rms) is also tested by a step off it, if any step is left.", "The values leave out spin–orbit coupling."], "caution": "Some of these results are doubtful; see the notes after them.", "values": {"barrier_eV": 1.87, "path_crosses_the_crystal": "in the ab plane", "hops_calculated_in_DFT": [{"between": "two S sites", "length_Å": 3.5, "saddle_above_the_lowest_form_eV": 1.87}], "neighbours_of_the_moving_atom": {"at_the_limiting_saddle": "2 Rh at 2.47 Å and 4 Sn at 2.83 to 2.91 Å", "nearest_other_atom_there": "Rh at 2.95 Å", "nearest_Rh_there_had_they_not_moved": "2.68 Å", "nearest_Rh_when_it_is_on_its_lattice_site": "3 at 2.30 Å"}, "size_correction_in_the_barrier_eV": -0.02, "by_the_learned_potential_alone": {"barrier_eV": 1.35, "energies_along_the_limiting_hop_without_size_correction_eV": [0.0, 0.38, 0.97, 1.2, 1.38, 1.21, 0.99, 0.44, 0.04], "limiting_hop_bows_by_Å": 0.1}}, "structure": {"cell": {"a": 5.692, "c": 13.306}, "sites": [["Rh", "9d", 0.5, 0, 0.5], ["Sn", "3a", 0, 0, 0], ["Sn", "3b", 0, 0, 0.5], ["S", "6c", 0, 0, 0.2877]], "relaxed_in": "r²SCAN", "starting_structure": "a calculated one from the Materials Project"}, "ground_state": {"method": "r²SCAN", "program": "dft", "energy_above_hull_meV_per_atom": 15, "magnetic_order": "ferromagnetic", "kind_of_order_is_decided_in_this_method": false}, "notes_on_the_results": {"notes": ["The supercell's net moment is 3.1 μB with the vacancy at rest, and 2.5 at the saddle. Each was started from one pattern of spins, and other states of the spins or orbitals, which weren't searched, could shift the barrier.", "On the potential's vacancy and saddle, r²SCAN found forces of 0.13 eV/Å (rms). Relaxing them in r²SCAN moved atoms by up to 0.11 Å. That took 1 step for the vacancy and 1 step for the saddle.", "Of 5 candidate hops, the potential has a finished band for 3. With no correction for the cell's size, it has the limiting hop's top at 1.38 eV. The lowest hops that this calculation left to the potential are one of 5.69 Å along a, with its top at 4.54 eV; one of 5.52 Å along ⟨−1 1 1⟩, at 4.98 eV. Those with no finished band include one of 5.65 Å along c, whose roughly relaxed middle lies at 1.81 eV.", "Joining hops into one network in all three directions takes 2.83 eV, by a calculation that rests partly on structures which only the potential relaxed.", "To the potential this lattice is squeezed, with a mean pressure of 2.5 GPa, which can shift its own values. PET-OMat takes no spins as input, and learned mostly from parallel ones.", "In the supercell the potential has 1.38 eV for the saddle that limits its own easiest path, and on the same structures, with no atom moved, a second potential, MACE-MPA-0, has 1.15 eV.", "The remaining notes are on the crystal's structure and ground state.", "The magnetic order is undecided, since the lowest states are too close to rank with confidence. DFT often gives a metal weak moments that the real one lacks, so this one's may not be real."]}, "run_times": {"this_property": ["The learned potential PET-OMat, relaxations and nudged elastic bands for a vacancy's hops, then single points of the smaller cell in MACE-MPA-0 (55 atoms, at least 3 paths, minima and saddles relaxed again with 223 atoms): 21 min on 16 vCPUs (AMD EPYC).", "The learned potential PET-OMat, finite-difference Hessian to precondition DFT's steps, 2 runs (55 atoms): 51 to 52 s each on 4 vCPUs (AMD EPYC).", "r²SCAN single point, 4 runs (55 atoms, 4×4×4 k-mesh, spin-polarised): 2.1 to 6.8 min each on 16 vCPUs (AMD EPYC), summing to 18 min.", "Together these used 11 vCPU-hours."]}}